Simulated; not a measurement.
{"formula": "Gd4Al4O11", "space_group": "P1", "property": "altermagnetism and spin splitting", "method": {"name": "r²SCAN", "program": "dft", "known_error": "Its classing of a given order agreed with a second analysis for all 137 antiferromagnets in our tests, so it is as sure as the calculated order and structure."}, "notes": ["These values belong to the calculated collinear order, which may well not be the real one, and another order would have others.", "The remaining notes are on the crystal's structure and ground state.", "The gap in r²SCAN is typically 20 to 30% too narrow, by our tests.", "r²SCAN can choose the wrong magnetic order, or give one to a crystal that really has none."], "caution": "The crystal's structure or ground state is in some doubt; see the notes after the results.", "structure": {"cell": {"a": 5.252, "b": 5.275, "c": 7.44, "alpha": 89.93, "beta": 89.93, "gamma": 89.73}, "sites": [["Gd", "1a", 0, 0, 0], ["Gd", "1a", 0.015, 0.069, 0.5011], ["Gd", "1a", 0.4961, 0.5654, 0.504], ["Gd", "1a", 0.5143, 0.4984, 0.0021], ["Al", "1a", 0.0066, 0.5342, 0.2513], ["Al", "1a", 0.0064, 0.5327, 0.7512], ["Al", "1a", 0.5073, 0.0323, 0.7516], ["Al", "1a", 0.5073, 0.0334, 0.252], ["O", "1a", 0.0799, 0.5454, 0.0004], ["O", "1a", 0.2251, 0.8164, 0.2892], ["O", "1a", 0.2276, 0.8134, 0.7127], ["O", "1a", 0.2897, 0.3172, 0.2912], ["O", "1a", 0.4335, 0.0496, 0.0005], ["O", "1a", 0.5758, 0.0242, 0.5026], ["O", "1a", 0.7264, 0.7527, 0.7901], ["O", "1a", 0.7247, 0.7513, 0.2121], ["O", "1a", 0.7851, 0.2536, 0.7883], ["O", "1a", 0.7903, 0.2501, 0.2127], ["O", "1a", 0.9352, 0.5206, 0.5016]], "relaxed_in": "r²SCAN", "starting_structure": "a calculated one from the Open Quantum Materials Database"}, "values": {"is_altermagnet": false, "largest_spin_moment_within_a_sphere_μB": 6.87}, "ground_state": {"method": "r²SCAN", "program": "dft", "energy_above_hull_meV_per_atom": 76, "magnetic_order": "antiferromagnetic", "kind_of_order_is_decided_in_this_method": false}, "notes_on_the_results": {"notes": ["In the calculated order, spins are opposed in all of the Gd2–Gd3 pairs at 3.65 Å and in all of the Gd1–Gd4 pairs at 3.65 Å. An element's sites are numbered as they come in the structure. The real crystal's pattern can be another.", "It isn't an altermagnet, since a translation takes one spin's atoms to the other's, which makes the two spins' bands the same at every k-point. None of the orders that were searched is one.", "The remaining notes are on the crystal's structure and ground state.", "The magnetic order is undecided, since the lowest states are too close to rank with confidence."]}}